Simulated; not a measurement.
{"formula": "K2OsO2Cl4", "space_group": "I4/mmm", "property": "large polarons", "method": {"name": "r²SCAN, by Fröhlich's model and Feynman's solution of it, from the band masses, the Born charges and the vibrations at Γ", "program": "dft", "known_error": "In our tests on six simple semiconductors and halides, the electrons' coupling lay within 20% of the value that follows from measurements in five (listed by Devreese, arXiv:cond-mat/0004497) and was half of it in CuCl (whose measured phonon we took from memory), and holes, edges of d or f bands and compounds of Pb, Bi or Po weren't tested."}, "notes": ["The values leave out spin–orbit coupling.", "The remaining notes are on the crystal's structure and ground state.", "The gap in r²SCAN is typically 20 to 30% too narrow, by our tests."], "caution": "Some of these results are doubtful; see the notes after them.", "structure": {"cell": {"a": 7.043, "c": 8.599}, "sites": [["K", "4d", 0, 0.5, 0.25], ["Os", "2a", 0, 0, 0], ["O", "4e", 0, 0, 0.2016], ["Cl", "8h", 0.2411, 0.2411, 0]], "relaxed_in": "r²SCAN", "starting_structure": "a measured one from the Crystallography Open Database"}, "values": {"electron_frohlich_coupling": null, "electron_polaron_binding_meV": null, "electron_polaron_mass_m_e": null, "hole_frohlich_coupling": null, "hole_polaron_binding_meV": null, "hole_polaron_mass_m_e": null, "mean_longitudinal_polar_phonon_meV": null}, "ground_state": {"method": "r²SCAN", "program": "dft", "energy_above_hull_meV_per_atom": 14, "magnetic_order": "none"}, "notes_on_the_results": {"notes": ["A vibration at Γ is imaginary, at 37i cm⁻¹, so the crystal would distort. That vibration's kinetic energy is 48% Cl, 37% K and 16% O. The model can't be solved with that vibration. ε∞, which doesn't depend on the vibrations, is 2.89."]}, "run_times": {"this_property": ["r²SCAN DFPT Γ-point phonons, permittivity and Born charges with their ground state (9 atoms, 4×4×4 k-mesh, further k-points of its own for the field's response): 18 s on 16 vCPUs (AMD EPYC).", "r²SCAN single point with band energies (9 atoms, 75 k-points, bands at 42 k-points): 9 s on 4 vCPUs (AMD EPYC).", "Together these used 5.4 vCPU-minutes."]}}